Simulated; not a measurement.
{"fragment": "Ti(CH3CH(CH3)O)", "formula": "TiC3H7O", "face": "Al₃Ti(110)", "about": "Part of a network of reactions for the thermal atomic layer deposition of Al3Ti on itself. The slab was cut from the crystal at rev-vdW-DF2's lattice (a = 3.833, c = 8.610 Å), and is 8.1 Å thick, with its lowest 57% of atoms held and Al outermost. In rev-vdW-DF2 it had the lowest surface energy of 23 endings of 9 low-index faces that aren't polar, each in its smallest cell, at chemical potentials midway between those of the film's equilibria with its two neighbouring solids. In rev-vdW-DF2's tests of this slab with Cl, CO and an adatom, a finer k-mesh than the energies' moved an energy of adsorption by up to 0.03 eV (1.9%), a wider cell (where the site was the same) by 0.007 eV (0.5%), and more held layers by 0.07 eV (4.5%), where the percentages are of those energies' mean size.", "method": "Plane-wave PAW DFT. rev-vdW-DF2 made the structures and vibrations, from starts that learned potentials proposed, and r²SCAN+rVV10, optB88-vdW and RPBE are single points on those structures. optB88-vdW is close kin to rev-vdW-DF2, so their agreement shows little, and RPBE has no dispersion, so it binds large fragments too weakly. A star marks what is adsorbed. Each fragment is alone in its cell on a clean face, where a film that grows is crowded and rough. Energies are electronic, with no zero-point energy unless they say so. The slab is Al66Ti18, with its lowest 48 atoms held, in a cell of 1.40 nm² by 27.5 Å, with a dipole correction. Its k-mesh is 2×2 shifted for structures and 3×3 shifted for energies, which are extrapolated from a Gaussian smearing of 0.2 eV. Each energy had a search for lower electronic states. rev-vdW-DF2's also tested for a magnet, and the other methods have spin only where it found one. Free molecules and solids were relaxed in rev-vdW-DF2 too, in cells and meshes of their own, and each method has one cutoff for them and the slab. Atoms count as bonded within 1.22 times the sum of their covalent radii plus 0.1 Å, and hollows of different stacking aren't told apart. Wavenumbers are with the slab held still, so by the reduced mass the stretch of a bond to one of its atoms is too low, by up to about half where that atom is much the lighter.", "search": "The learned potential PET-MAD relaxed 112 starts, which were made by docking it at random sites. It then tried 96 changes to the lowest. Another learned potential relaxed 144 more starts. DFT relaxed 5 of the proposed structures.", "known_errors": ["Against 9 binding energies of H, O and small molecules on Ru, Rh and Ir, derived from measurements, the mean absolute error was 0.33 eV (29% of the mean size) in rev-vdW-DF2, 0.49 (43%) in r²SCAN+rVV10, 0.33 (29%) in optB88-vdW and 0.29 (25%) in RPBE. In rev-vdW-DF2, all of them were too strong. RPBE's error is mostly that of NH₃ and two alkanes, which it binds too weakly or not at all. In rev-vdW-DF2, 7 differences between them of over 0.2 eV (0.61 on average) were 25% off, and 100% had the right sign. So rev-vdW-DF2 missed our pass mark (0.2 eV and 25%, with differences under 50% off and 85% right in sign). Trends between faces are barely tested. No measured case had a halogen, a precursor or a large ligand, or was on Mo or a compound.", "In all 26 whole reactions that were checked against tabulated enthalpies (of metal halides, carbonyls and RuO₄), all four methods put the way from the gaseous precursor to the film too far uphill, by a mean 1.6 to 1.9 eV a molecule (47% to 57% of the mean size). Their spread doesn't show this error, and how it's shared among the steps is unknown.", "A random 75 early fragments were searched again, about three times as hard and from another seed. In rev-vdW-DF2 that found a state over 0.1 eV lower (3% of a mean formation energy) in 6 of them, by at most 0.8 eV. The larger ones among them had had about 50 to 65 starts on PET-MAD, where later ones have 112."], "formation_energy_eV": {"reaction": "Ti(solid) + 3 CH4(g) + H2O(g) → Ti(CH3CH(CH3)O)* + 3.5 H2(g)", "rev-vdW-DF2": 0.72, "r²SCAN+rVV10": 0.63, "optB88-vdW": 0.6, "RPBE": 1.45, "range": "0.85 eV, 100% of their mean size (0.12 eV without RPBE)", "signs": "agree"}, "in_rev-vdW-DF2": {"bonded": "Ti to 5 Al", "bonds_to_the_slab_Å": {"Ti1–Al(s)": [2.66, 2.79, 2.8, 2.81, 2.83]}, "own_bonds_Å": {"C2–C6": 1.52, "C6–C8": 1.52, "Ti1–O12": 1.78, "C6–O12": 1.42}, "bader_charge_e": 0.61, "bader_charges_e": {"Ti1": 1.17, "C2": 0.03, "C6": 0.53, "C8": 0.02, "O12": -1.12}, "work_function_eV": {"clean": 4.3, "with_it": 3.98}, "moment_of_the_cell_μB": 0.59, "largest_move_of_a_slab_atom_Å": 0.27, "wavenumbers_cm-1": "29 47 54 83 106 140 157 199 230 269 341 434 461 569 845 903 915 996 1111 1116 1149 1309 1310 1344 1360 1425 1431 1437 1453 2897 2936 2940 3003 3010 3019 3023", "structure_Å": "Ti1 0.00 0.00 1.29; C2 1.67 -1.81 4.27; H3 2.25 -2.01 5.18; H4 2.25 -2.17 3.40; H5 0.73 -2.37 4.32; C6 1.39 -0.32 4.12; H7 0.81 0.04 4.99; C8 2.67 0.50 3.99; H9 3.29 0.39 4.89; H10 2.43 1.57 3.86; H11 3.25 0.16 3.12; O12 0.58 -0.10 2.97; Al(s) -0.03 0.01 -1.37; Al(s) 1.30 -2.13 0.04; Al(s) -1.36 2.15 0.06; Al(s) -1.36 -2.13 0.06; Al(s) 1.30 2.14 0.05"}, "run_times": ["a search for a fragment's poses with the learned potential PET-MAD (96 atoms): 767 s on 16 vCPUs (AMD EPYC).", "relaxations with a learned potential, and not DFT (96 atoms): 31 s on one shared H100.", "rev-vdW-DF2 relaxation of a slab, 6 runs (84 to 96 atoms): 22 to 698 s each on 16 vCPUs (AMD EPYC, Intel Xeon).", "rev-vdW-DF2 single point on a slab, with a search for lower electronic states, 3 runs (84 to 96 atoms): 15 to 612 s each on 16 vCPUs (AMD EPYC, Intel Xeon).", "r²SCAN+rVV10 single point on a slab, with a search for lower electronic states, 2 runs (84 to 96 atoms): 85 to 912 s each on 16 vCPUs (AMD EPYC).", "optB88-vdW single point on a slab, with a search for lower electronic states, 2 runs (84 to 96 atoms): 29 to 171 s each on 16 vCPUs (AMD EPYC).", "RPBE single point on a slab, with a search for lower electronic states, 2 runs (84 to 96 atoms): 21 to 222 s each on 16 vCPUs (AMD EPYC).", "rev-vdW-DF2 force constants of an adsorbate by finite differences in the DFT code, 2 runs (96 atoms): 1,022 to 1,841 s each on 16 vCPUs (Intel Xeon)."]}